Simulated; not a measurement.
{"material": "amorphous SiO₂/largely crystalline HfO₂ with an oxide layer of 75% Ge and 25% Pm", "family": "dipole layers between amorphous silica and largely crystalline hafnia", "design": {"dopant": "Ge", "codopant": "Pm", "share": 25}, "added_cations_1e14_per_cm2": {"Ge": 5.44, "Pm": 1.81}, "method": "Learned potentials made this structure. NEP89 quenched the two films, and PET-MAD relaxed them, and then, with every mass set to 25 u, melted the middle of the stack at 5000 K, held it at 3200 K for 4.5 ps, cooled it to 1400 K in 9 ps and then to 100 K, and relaxed it. r²SCAN in our DFT code at 500 eV (PAW, Γ point, dipole correction) then relaxed it for up to 12 steps, towards 0.12 eV/Å. Atoms tagged 0 stayed where the potentials put them, and those tagged 2 moved as one body. The undoped stacks' and crystalline oxides' values were calculated beforehand in our DFT code, with the same PAW files. A threshold shift is the vacuum step of a blank, which is the same stack with a layer of HfO₂, less this stack's. The learned potential is poor for open 4f shells, so it melted La in place of Pm, and only the DFT relaxation tells the two apart. There Pm is trivalent, with its 4f electrons held in the core, so their levels are left out of the gap.", "check_against_measurements": "This method missed its check: for six elements, differences between mean shifts were 0.32 V off, where 0.25 was allowed and predicting no change gives 0.44. That supports a large change's direction, and not its size. The other quantities are unchecked. No measured shift was compared for Ge. No measured shift was compared for Pm.", "limits": "There is no silicon channel, gate metal or fixed charge, and the layer was put at the interface by hand. The potentials have no explicit long-range electrostatics. PET-MAD's energies favour large dipoles more than r²SCAN's do, so it probably exaggerates differences between layers. The slab's free faces can set its gap. The melt's height is fixed by an assumed volume for each oxide, which the added thickness mostly repeats.", "note": "This is one small glass. Its step scatters from glass to glass by 0.6 to 1.2 V, depending on the layer, so only the mean of many is a prediction. A state's shares are as our DFT code divides it among the atoms, and another division would give other shares.", "caution": "Some of these results are doubtful; see the notes after them.", "zero_of_the_shifts": "The blank only adds HfO₂ to HfO₂, which should shift nothing, yet its vacuum step lies 0.26 ± 0.05 V from that of the stack with no layer, for an unknown cause. So the zero of these shifts is unsure by about that much, and those from the blank were mostly more negative than the measured ones. This layer's mean shift is negative from the blank and positive from the stack with no layer, so the calculation doesn't show which way it moves a threshold.", "threshold_shift_of_all_cells_V": {"mean": -0.128, "standard_error": 0.075, "cells": 126, "mean_from_the_stack_with_no_layer": 0.147}, "r2SCAN": {"vacuum_step_hafnia_less_silica_eV": -3.374, "slab_gap_eV": 2.762, "highest_filled_state_shares": {"Si": 0.03, "O": 0.96, "Hf": 0.0, "Ge": 0.0, "Pm": 0.01}, "lowest_empty_state_shares": {"Si": 0.0, "O": 0.45, "Hf": 0.46, "Ge": 0.08, "Pm": 0.0}, "threshold_shift_V": 1.68, "largest_force_left_eV_per_angstrom": 0.099, "dopants": {"Ge": {"effective_coordination_number": 4.2, "oxygen_bond_angstrom": 1.779, "share_of_its_oxygens_on_Si": 0.32, "share_of_its_oxygens_on_Hf": 0.55}, "Pm": {"effective_coordination_number": 4.27, "oxygen_bond_angstrom": 2.282, "share_of_its_oxygens_on_Si": 0.67, "share_of_its_oxygens_on_Hf": 0.33}}, "Si_O_Si_bridges": 39, "oxygens_on_one_Si": 19, "O_O_bonds": 0}, "structure_from_the_learned_potentials": {"cell_angstrom": [10.5, 10.5, 29.0], "elements": "Si O O O O O Si O O O O O Si Si O Si O O O Si O O O Si O Si Si Si O O Si Si O Si Si Si O O O Si Si O Si O O Si O O O O O Si O Si O O O O Si O Si O Si O O O O O O O O O O O O O O O Hf Hf O O O O O Hf Hf Hf Hf O O O O O O O Hf O Hf Hf O Hf O Hf Hf O O O O O Hf O O O O O O Hf O O O Hf O O Hf Hf O Hf O O Hf O Hf Hf O Hf O O O O O O Hf Hf O O O Ge O O Ge O O Pm O O O Ge Ge O O O Ge Ge O O Pm", "tags": "11011111001111111000010010000111011000100000100000101010101000101110011111122212122121211121221121222221222111211212211212111112221221221112221111111111111111111111111", "positions_angstrom": [[9.262, 2.322, 11.359], [3.202, 4.627, 15.758], [5.498, 1.942, 7.668], [5.514, 8.016, 11.786], [9.61, 1.24, 12.555], [5.365, 5.975, 10.2], [2.54, 6.843, 9.302], [5.051, 6.268, 14.712], [8.62, 5.064, 6.569], [3.021, 6.167, 7.875], [5.152, 0.101, 11.898], [6.881, 3.891, 18.508], [5.162, 7.54, 10.266], [6.76, 2.735, 15.323], [4.381, 2.743, 11.94], [7.653, 5.366, 18.87], [6.49, 9.258, 13.815], [2.45, 4.68, 5.666], [6.457, 4.384, 7.898], [3.416, 8.642, 6.13], [3.221, 0.674, 7.308], [8.209, 5.73, 9.132], [1.993, 8.897, 6.926], [6.089, 3.212, 6.846], [5.197, 3.104, 15.132], [8.752, 9.887, 7.191], [2.376, 6.126, 6.36], [6.188, 8.374, 7.681], [5.011, 3.895, 5.843], [4.043, 1.328, 9.72], [2.821, 2.635, 12.551], [5.206, 9.228, 12.775], [9.232, 0.253, 5.891], [1.933, 5.322, 11.97], [3.529, 5.851, 14.669], [0.744, 7.982, 7.452], [3.233, 3.182, 7.661], [9.786, 8.64, 7.363], [3.62, 7.919, 9.841], [7.53, 5.58, 7.685], [8.826, 3.444, 6.47], [0.48, 1.343, 7.509], [0.002, 1.269, 5.949], [3.533, 9.895, 5.099], [7.774, 2.459, 10.827], [3.462, 3.5, 6.062], [7.404, 2.807, 5.999], [4.726, 8.61, 7.063], [8.807, 0.345, 8.51], [3.287, 2.171, 5.155], [9.926, 5.573, 14.812], [3.953, 1.818, 8.21], [2.64, 1.115, 11.963], [2.821, 0.724, 5.702], [2.777, 2.667, 14.141], [9.991, 2.781, 5.542], [10.045, 2.671, 15.111], [9.069, 2.975, 8.012], [3.611, 3.033, 15.466], [6.768, 6.92, 7.263], [9.789, 1.638, 8.569], [0.836, 6.633, 6.522], [4.16, 1.215, 11.313], [7.237, 9.408, 7.017], [3.679, 8.967, 13.357], [10.253, 1.94, 10.099], [1.8, 3.703, 11.932], [3.229, 7.18, 5.449], [1.272, 0.677, 5.188], [1.119, 7.579, 8.985], [0.55, 6.062, 12.393], [6.103, 8.461, 9.288], [1.247, 3.542, 18.061], [9.324, 2.989, 18.032], [1.022, 8.971, 20.219], [10.045, 5.388, 23.851], [1.988, 5.394, 23.891], [7.556, 3.646, 22.083], [2.504, 1.903, 18.447], [0.84, 0.138, 23.471], [9.01, 8.785, 20.228], [10.083, 3.638, 21.894], [1.99, 8.887, 23.891], [8.001, 5.852, 12.877], [4.79, 5.4, 23.832], [10.319, 0.229, 19.81], [3.421, 8.892, 22.356], [10.328, 3.552, 19.735], [2.35, 5.297, 18.309], [6.32, 8.914, 20.107], [4.792, 1.899, 23.834], [3.681, 8.857, 20.248], [10.082, 7.14, 21.895], [4.831, 7.144, 21.874], [0.982, 1.928, 19.995], [6.188, 1.839, 19.805], [8.673, 5.396, 22.379], [3.781, 10.263, 18.255], [8.673, 1.896, 22.378], [0.841, 7.14, 23.473], [7.558, 7.148, 22.083], [6.081, 0.148, 23.466], [4.79, 8.897, 23.83], [7.805, 8.87, 18.576], [0.842, 3.639, 23.473], [2.302, 0.14, 22.073], [4.83, 3.643, 21.878], [4.206, 9.649, 15.735], [4.665, 7.759, 17.922], [6.282, 5.403, 20.158], [6.083, 3.647, 23.466], [1.266, 9.086, 15.446], [9.731, 7.96, 17.878], [7.23, 5.397, 23.895], [3.686, 1.753, 20.149], [2.305, 3.643, 22.076], [10.046, 8.896, 23.85], [0.176, 7.48, 16.094], [3.158, 1.986, 16.571], [1.992, 1.889, 23.89], [7.715, 4.023, 15.575], [6.083, 7.147, 23.463], [8.872, 5.311, 20.05], [0.798, 5.711, 16.899], [5.258, 7.144, 19.805], [9.858, 4.192, 16.43], [1.382, 0.059, 18.393], [3.422, 1.892, 22.359], [7.233, 1.899, 23.901], [7.555, 0.149, 22.084], [5.198, 3.703, 19.787], [7.23, 8.899, 23.896], [3.421, 5.395, 22.358], [5.1, 0.108, 19.855], [2.302, 7.143, 22.071], [8.673, 8.898, 22.377], [6.931, 1.75, 16.575], [3.759, 3.734, 18.417], [7.356, 2.052, 13.974], [4.829, 0.146, 21.877], [10.05, 1.889, 23.847], [10.081, 0.136, 21.892], [0.027, 7.291, 19.705], [7.678, 1.863, 18.386], [3.039, 5.579, 13.146], [8.94, 1.925, 20.273], [8.86, 0.143, 18.377], [2.907, 8.794, 14.915], [6.853, 8.708, 16.437], [2.605, 7.062, 15.283], [7.774, 9.326, 15.007], [0.94, 5.417, 19.768], [8.896, 0.116, 15.111], [7.217, 6.191, 15.136], [8.63, 5.454, 17.475], [9.561, 3.794, 12.104], [6.257, 10.318, 18.115], [5.11, 9.268, 17.143], [2.398, 9.134, 18.968], [7.094, 6.939, 18.609], [2.333, 5.769, 10.491], [3.701, 5.67, 20.004], [9.627, 5.285, 13.046], [9.061, 1.596, 14.162], [1.87, 7.534, 18.346], [8.925, 7.973, 15.075], [7.112, 4.672, 10.747]]}, "structure_after_r2SCAN": {"cell_angstrom": [10.5, 10.5, 29.0], "elements": "Si O O O O O Si O O O O O Si Si O Si O O O Si O O O Si O Si Si Si O O Si Si O Si Si Si O O O Si Si O Si O O Si O O O O O Si O Si O O O O Si O Si O Si O O O O O O O O O O O O O O O Hf Hf O O O O O Hf Hf Hf Hf O O O O O O O Hf O Hf Hf O Hf O Hf Hf O O O O O Hf O O O O O O Hf O O O Hf O O Hf Hf O Hf O O Hf O Hf Hf O Hf O O O O O O Hf Hf O O O Ge O O Ge O O Pm O O O Ge Ge O O O Ge Ge O O Pm", "tags": "11011111001111111000010010000111011000100000100000101010101000101110011111122212122121211121221121222221222111211212211212111112221221221112221111111111111111111111111", "positions_angstrom": [[9.079, 2.363, 11.274], [2.83, 4.714, 15.67], [5.498, 1.942, 7.668], [5.346, 8.062, 11.772], [9.385, 1.347, 12.54], [5.31, 5.973, 10.232], [2.505, 6.839, 9.28], [4.745, 6.362, 14.713], [8.62, 5.064, 6.569], [3.021, 6.167, 7.875], [4.875, 0.164, 11.936], [6.436, 4.112, 18.372], [5.105, 7.537, 10.246], [6.373, 2.909, 15.13], [4.066, 2.786, 11.986], [7.211, 5.592, 18.688], [6.136, 9.28, 13.812], [2.45, 4.68, 5.666], [6.457, 4.384, 7.898], [3.416, 8.642, 6.13], [3.221, 0.674, 7.308], [8.214, 5.73, 9.128], [1.993, 8.897, 6.926], [6.089, 3.212, 6.846], [4.797, 3.187, 14.948], [8.752, 9.887, 7.191], [2.376, 6.126, 6.36], [6.188, 8.374, 7.681], [5.011, 3.895, 5.843], [3.976, 1.389, 9.734], [2.481, 2.657, 12.493], [4.902, 9.253, 12.718], [9.232, 0.253, 5.891], [1.722, 5.361, 11.885], [3.226, 5.945, 14.62], [0.744, 7.982, 7.452], [3.233, 3.182, 7.661], [9.786, 8.64, 7.363], [3.571, 7.92, 9.822], [7.53, 5.58, 7.685], [8.826, 3.444, 6.47], [0.48, 1.343, 7.509], [0.002, 1.269, 5.949], [3.533, 9.895, 5.099], [7.612, 2.452, 10.696], [3.462, 3.5, 6.062], [7.404, 2.807, 5.999], [4.726, 8.61, 7.063], [8.807, 0.345, 8.51], [3.287, 2.171, 5.155], [9.568, 5.743, 14.622], [3.953, 1.818, 8.21], [2.35, 1.15, 11.862], [2.821, 0.724, 5.702], [2.351, 2.679, 14.086], [9.991, 2.781, 5.542], [9.619, 2.815, 15.07], [9.069, 2.975, 8.012], [3.229, 3.127, 15.356], [6.768, 6.92, 7.263], [9.789, 1.638, 8.569], [0.836, 6.633, 6.522], [3.91, 1.278, 11.316], [7.237, 9.408, 7.017], [3.365, 8.931, 13.238], [10.174, 1.965, 10.12], [1.494, 3.754, 11.876], [3.229, 7.18, 5.449], [1.272, 0.677, 5.188], [1.088, 7.576, 8.986], [0.336, 6.149, 12.226], [6.078, 8.442, 9.293], [0.851, 3.73, 17.998], [8.885, 3.263, 17.916], [0.58, 9.162, 20.089], [9.59, 5.601, 23.716], [1.532, 5.606, 23.755], [7.101, 3.858, 21.947], [2.059, 2.104, 18.339], [0.384, 0.351, 23.336], [8.569, 9.001, 20.11], [9.627, 3.85, 21.759], [1.534, 9.1, 23.756], [7.753, 5.974, 12.622], [4.334, 5.612, 23.697], [9.879, 0.426, 19.68], [2.965, 9.105, 22.221], [9.906, 3.77, 19.604], [1.913, 5.492, 18.185], [5.864, 9.15, 19.983], [4.336, 2.112, 23.699], [3.218, 9.063, 20.128], [9.626, 7.352, 21.759], [4.375, 7.357, 21.739], [0.525, 2.119, 19.894], [5.734, 2.047, 19.658], [8.218, 5.608, 22.243], [3.333, 10.402, 18.117], [8.217, 2.108, 22.243], [0.385, 7.353, 23.338], [7.103, 7.36, 21.948], [5.626, 0.36, 23.331], [4.334, 9.11, 23.695], [7.357, 9.095, 18.452], [0.386, 3.852, 23.338], [1.846, 0.352, 21.938], [4.374, 3.856, 21.743], [3.805, 9.794, 15.588], [4.255, 7.929, 17.808], [5.842, 5.602, 20.047], [5.627, 3.859, 23.33], [0.893, 9.18, 15.266], [9.291, 8.164, 17.768], [6.774, 5.61, 23.76], [3.231, 1.944, 20.028], [1.849, 3.856, 21.941], [9.59, 9.108, 23.715], [-0.219, 7.644, 16.003], [2.835, 2.126, 16.524], [1.536, 2.102, 23.755], [7.279, 4.249, 15.299], [5.627, 7.36, 23.328], [8.444, 5.533, 19.859], [0.321, 5.862, 16.802], [4.834, 7.346, 19.687], [9.335, 4.409, 16.244], [0.935, 0.261, 18.274], [2.966, 2.105, 22.224], [6.777, 2.112, 23.765], [7.099, 0.362, 21.949], [4.77, 3.916, 19.655], [6.774, 9.111, 23.761], [2.965, 5.607, 22.223], [4.64, 0.313, 19.703], [1.846, 7.355, 21.936], [8.217, 9.111, 22.242], [6.6, 2.0, 16.432], [3.327, 3.947, 18.317], [7.006, 2.152, 13.837], [4.374, 0.358, 21.742], [9.594, 2.102, 23.712], [9.625, 0.348, 21.756], [-0.43, 7.489, 19.572], [7.25, 2.097, 18.269], [2.772, 5.625, 13.106], [8.489, 2.148, 20.143], [8.417, 0.366, 18.266], [2.545, 8.866, 14.777], [6.476, 8.875, 16.381], [2.288, 7.154, 15.227], [7.414, 9.476, 14.969], [0.51, 5.63, 19.66], [8.538, 0.257, 15.069], [6.916, 6.383, 14.744], [8.079, 5.694, 17.232], [9.259, 3.887, 11.992], [5.797, 10.542, 17.962], [4.694, 9.431, 17.011], [1.95, 9.324, 18.828], [6.682, 7.174, 18.561], [2.271, 5.751, 10.451], [3.259, 5.888, 19.891], [9.386, 5.416, 12.85], [8.707, 1.716, 14.082], [1.419, 7.733, 18.175], [8.54, 8.108, 14.986], [7.051, 4.671, 10.605]]}, "notes_on_the_results": {"known_limit": "Where our DFT code holds a lanthanide's 4f shell in the core, it uses pslibrary's PAW files with an added f projector. That projector was set by agreement with VASP, so a repeat in VASP isn't wholly independent. "}, "run_times": ["melt and quench of 2 cells with the learned potential PET-MAD, 64 runs (167 atoms): 2,065 to 4,726 s each on 4 vCPUs (AMD EPYC, Intel Xeon).", "r²SCAN relaxation in our DFT code, 127 runs (167 atoms): 105 to 1,175 s each on 16 vCPUs (AMD EPYC, Intel Xeon).", "HSE06 single point in our DFT code, 4 runs (167 atoms): 451 to 855 s each on 16 vCPUs (AMD EPYC)."]}